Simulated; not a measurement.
{"formula": "CuScSnSeS2", "space_group": "Cmcm", "property": "relaxed structure and formation energy", "method": {"name": "r²SCAN", "program": "dft", "known_error": "On compounds other than oxides and halides in our tests, it missed measured formation enthalpies by 0.06 eV per atom and volumes by 1.6% on average. Its competing phases and elements may have used any of our builds. Put on one zero, their energies agreed within 0.13 meV per atom in nine of ten, but about one magnetic run in fifty ended in another state."}, "notes": ["A learned potential took the relaxation's first steps, and DFT finished it. No distortion of lower symmetry was looked for, except any that an order of spins or orbitals brings, so the crystal may be unstable against one.", "The values with spin–orbit coupling rest on a further run, with no atom moved. All the others leave it out.", "The hull is built from a list of measured and predicted phases of these elements, in the same method. Most of those were relaxed by a learned potential and then loosely by DFT, which in a few left the potential's cell as it was.", "In our tests the cohesive energies of 22 transition metals missed by 0.4 eV per atom on average, and a compound carries its elements' errors in proportion.", "Our list of phases has no other structure of this formula, so none was compared.", "r²SCAN puts Cu's and Ag's filled d levels too high, so such a compound's gap is typically 0.6 to 1.1 eV too narrow, and can close."], "values": {"formation_energy_eV_per_atom": -1.045, "energy_above_hull_meV_per_atom": 102, "cohesive_energy_eV_per_atom": 4.31, "band_gap_eV": 0.81, "gap_is_direct": false, "least_direct_gap_eV": 1.34, "density_g_per_cm3": 4.97, "volume_Å3_per_atom": 20.61, "magnetic_order": "none", "formation_energy_with_spin_orbit_eV_per_atom": -1.04, "band_gap_with_spin_orbit_eV": 0.78, "least_direct_gap_with_spin_orbit_eV": 1.32, "dimensions_of_bonding": 3, "is_polar": false, "nearest_neighbours_Å": {"Cu–S": 2.27, "Cu–Se": 2.46, "Sc–S": 2.62, "Sn–S": 2.98}, "neighbours": {"Cu": "2 S at 2.27 Å, 2 Se at 2.46 Å, 2 Sn at 3.18 Å and 4 Sc at 3.18 Å [CuS₂Se₂ tetrahedron, angles 102 to 113°]", "Sc": "4 S at 2.62 Å, 2 Se at 2.75 Å and 4 Cu at 3.18 Å [ScS₄Se₂ octahedron, angles 87 to 93°]", "Sn": "4 S at 2.98 Å, 2 Se at 3.03 Å and 2 Cu at 3.18 Å [SnS₄Se₂ trigonal prism]", "Se": "2 Cu at 2.46 Å (102° apart), 2 Sc at 2.75 Å and 2 Sn at 3.03 Å", "S": "1 Cu at 2.27 Å, 2 Sc at 2.62 Å and 2 Sn at 2.98 Å"}, "shortest_distances_of_other_pairs_Å": {"Cu–Cu": 3.8, "Sc–Sc": 3.8, "Sn–Sn": 3.8, "Sc–Sn": 3.9}, "lowest_mixture_of_other_formulas": [{"formula": "CuScS2", "space_group": "P3m1", "share_of_atoms": 0.667, "formation_energy_eV_per_atom": -1.493, "structure_is_from": "the Materials Project"}, {"formula": "SnSe", "space_group": "Pnma", "share_of_atoms": 0.333, "formation_energy_eV_per_atom": -0.455, "structure_is_from": "the Materials Project"}], "energy_above_that_mixture_meV_per_atom": 102}, "structure": {"cell": {"a": 3.803, "b": 12.922, "c": 10.065}, "sites": [["Cu", "4c", 0, 0.4658, 0.25], ["Sc", "4a", 0, 0, 0], ["Sn", "4c", 0, 0.7689, 0.25], ["Se", "4c", 0, 0.086, 0.25], ["S", "8f", 0, 0.3691, 0.0615]], "relaxed_in": "r²SCAN", "before_relaxation": {"source": "a calculated one from the Open Quantum Materials Database", "space_group": "Cmcm", "cell": {"a": 3.784, "b": 13.097, "c": 9.977}, "sites": [["Cu", "4c", 0, 0.465, 0.25], ["Sc", "4a", 0, 0, 0], ["Sn", "4c", 0, 0.7723, 0.25], ["Se", "4c", 0, 0.0861, 0.25], ["S", "8f", 0, 0.368, 0.0586]]}}, "notes_on_the_results": {"notes": ["Through its 2 Se and 2 S, Cu shares edges with 4 Sc and 3 Sn, and corners with 2 Cu (Cu–Se–Cu 102°) and 2 Sn. Through its 2 Se and 4 S, Sc shares edges with 4 Cu, 2 Sc and 2 Sn, and corners with 2 Sc (Sc–Se–Sc 132°) and 8 Sn. Through its 2 Se and 4 S, Sn shares faces with 2 Sn, edges with 3 Cu and 2 Sc, and corners with 2 Cu and 8 Sc.", "The formation energy is relative to fcc Cu, hcp Sc (ferromagnetic in r²SCAN, unlike the real metal; the moments lower that metal by about 40 meV per Sc atom), grey Sn, trigonal Se and orthorhombic S₈.", "No moments survive from a start with parallel spins.", "The band gap is indirect, from Γ to a point near k = (0.38, 0.95, 0). The least direct gap lies at the zone-boundary point k = (0, 1, 0). Here k is in the reciprocal axes of the conventional cell."]}, "run_times": {"relaxation_and_ground_state": ["The learned potential PET-MAD, first guess at the structure, which DFT may not use (12 atoms): 10 s on 4 vCPUs (Intel Xeon).", "r²SCAN single point, 3 runs (12 atoms): from 9 s (81 k-points) to 21 s (192 k-points) on 4 vCPUs (AMD EPYC), summing to 45 s.", "r²SCAN relaxation, 2 runs (12 atoms): 9 s (160 k-points, 2 steps) and 18 s (96 k-points, 8 steps) on 16 vCPUs (AMD EPYC).", "r²SCAN single point with band energies (12 atoms, 96 k-points, bands at 119 k-points): 10 s on 16 vCPUs (AMD EPYC).", "r²SCAN single point with band energies, 3 runs (12 atoms, 96 k-points): from 13 s (bands at 11 k-points) to 25 s (bands at 39 k-points) on 4 vCPUs (AMD EPYC), summing to 54 s.", "r²SCAN+SOC single point with band energies (12 atoms, 81 k-points, bands at 12 k-points): 15 s on 16 vCPUs (AMD EPYC).", "Together these used 21 vCPU-minutes."]}}